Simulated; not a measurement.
{"series": "Capture at the levels of Ca_Ga–v_Ga in wurtzite GaN", "what_changes": "the charge", "about": "These values are gathered from the members' own records, and the series may have further members that aren't given here. A pair of members is compared in the methods that have both. The methods disagree on it if two put it in opposite orders, each by more than any stated margin, and it's otherwise too close to tell if one is within that margin. Signs are counted likewise. A percentage is null where the mean size is within the margin. Agreement between methods doesn't show that they're right.", "quantities": [{"quantity": "the level above the valence band, in eV", "methods_and_checks": ["DFT, in supercells of 120 to 224 sites, with the screened hybrid HSE06, r²SCAN with 1/ε∞ of exact exchange (DD-r²SCAN), the middle-range hybrid HISS and plain r²SCAN. Each has its own band edges and its own curves, along the line between the two charges' minima. A small v is a vacancy. HSE06's levels passed their lab check, missing 55 measured ones, mostly in Si, Ge and GaN, by 0.13 eV on average (10% of the gap), while HISS's and r²SCAN's failed it. HSE06's differences within a host missed by 0.14 eV, nearly their own mean size, its only three in oxides were about 0.4 eV too shallow, and no gate oxide or silicon nitride was checked."], "members": [{"member": "(+2/+1)", "note": "Its own record has further notes. It's outside the gap in r²SCAN. The search for starts, in HSE06 or r²SCAN, met a state well under its own lowest Ca_Ga–v_Ga(+2), at this charge or another, in which the host had rearranged further or another defect had formed. That state wasn't taken as a start. The search for starts, in HSE06 or r²SCAN, met a state well under its own lowest Ca_Ga–v_Ga(+1), at this charge or another, in which the host had rearranged further or another defect had formed. That state wasn't taken as a start.", "HSE06": 0.41, "DD-r²SCAN": 0.71, "HISS": 0.89, "r²SCAN": -0.13}, {"member": "(+1/0)", "note": "Its own record has further notes. The search for starts, in HSE06 or r²SCAN, met a state well under its own lowest Ca_Ga–v_Ga(+1), at this charge or another, in which the host had rearranged further or another defect had formed. That state wasn't taken as a start.", "HSE06": 0.93, "HISS": 1.38, "r²SCAN": 0.46}, {"member": "(0/-1)", "note": "Its own record has further notes.", "HSE06": 1.73, "DD-r²SCAN": 1.86, "HISS": 2.05, "r²SCAN": 1.15}, {"member": "(-2/-3)", "note": "-2 is never the stable charge. Its own record has further notes.", "HSE06": 2.05, "DD-r²SCAN": 2.34, "HISS": 2.48, "r²SCAN": 1.59}]}, {"quantity": "the mean of the two charges' relaxation energies, in eV", "methods_and_checks": ["DFT, in supercells of 120 to 224 sites, with the screened hybrid HSE06, r²SCAN with 1/ε∞ of exact exchange (DD-r²SCAN), the middle-range hybrid HISS and plain r²SCAN. Each has its own band edges and its own curves, along the line between the two charges' minima. A small v is a vacancy. These missed their lab check: 20 in HSE06, mostly in GaN, were too large by 0.17 eV on average (53% of their mean), as an offset and not a factor, though changes within a host were good to 28%."], "members": [{"member": "(+2/+1)", "note": "Its own record has further notes. r²SCAN's rests on an extended curve.", "HSE06": 0.65, "DD-r²SCAN": 0.7, "HISS": 0.79, "r²SCAN": 0.42}, {"member": "(+1/0)", "note": "Its own record has further notes.", "HSE06": 0.62, "DD-r²SCAN": 0.67, "HISS": 0.77, "r²SCAN": 0.45}, {"member": "(0/-1)", "note": "Its own record has further notes.", "HSE06": 0.99, "DD-r²SCAN": 1.01, "HISS": 1.11, "r²SCAN": 0.82}, {"member": "(-2/-3)", "note": "-2 is never the stable charge. Its own record has further notes.", "HSE06": 0.56, "DD-r²SCAN": 0.61, "HISS": 0.71, "r²SCAN": 0.38}], "agreement": {"margin": 0.03, "all methods": {"on_each_member's_sign": {"agree": 4, "disagree": 0}, "on_each_pair's_order": {"agree": 5, "disagree": 0}}, "DD-r²SCAN against HSE06": {"on_each_member's_sign": {"agree": 4, "disagree": 0}, "on_each_pair's_order": {"agree": 5, "disagree": 0}, "mean_difference": 0.0425, "mean_absolute_difference_as_percent_of_the_mean_size": 6.0, "mean_absolute_difference_in_changes_between_members_as_percent_of_their_mean_size": 6.8}, "HISS against HSE06": {"on_each_member's_sign": {"agree": 4, "disagree": 0}, "on_each_pair's_order": {"agree": 5, "disagree": 0}, "mean_difference": 0.14, "mean_absolute_difference_as_percent_of_the_mean_size": 19.9, "mean_absolute_difference_in_changes_between_members_as_percent_of_their_mean_size": 7.6}, "r²SCAN against HSE06": {"on_each_member's_sign": {"agree": 4, "disagree": 0}, "on_each_pair's_order": {"agree": 5, "disagree": 0}, "mean_difference": -0.188, "mean_absolute_difference_as_percent_of_the_mean_size": 26.6, "mean_absolute_difference_in_changes_between_members_as_percent_of_their_mean_size": 14.4}}}, {"quantity": "the classical barrier to capturing an electron, in eV, where the level is in the gap and the curves give one under 2.5", "methods_and_checks": ["DFT, in supercells of 120 to 224 sites, with the screened hybrid HSE06, r²SCAN with 1/ε∞ of exact exchange (DD-r²SCAN), the middle-range hybrid HISS and plain r²SCAN. Each has its own band edges and its own curves, along the line between the two charges' minima. A small v is a vacancy. These missed their lab check: half of 16 in HSE06 were 0.12 to 2.3 eV where the measured activation energy is under 0.09, so a high one doesn't show that the real capture is slow."], "members": [{"member": "(+2/+1)", "note": "Its own record has further notes. HSE06's is not found, as the level stops moving. DD-r²SCAN's and HISS's rest on an extended curve. In HSE06 the carrier moves to other atoms on the way to the conduction band, and the curves follow it."}, {"member": "(+1/0)", "note": "Its own record has further notes."}, {"member": "(0/-1)", "note": "Its own record has further notes. HISS's rests on an extended curve.", "HSE06": 0.07, "r²SCAN": 0.03}, {"member": "(-2/-3)", "note": "-2 is never the stable charge. Its own record has further notes. HSE06's, HISS's and r²SCAN's rest on an extended curve.", "r²SCAN": 0.07}]}, {"quantity": "the classical barrier to capturing a hole, in eV, where the level is in the gap and the curves give one under 2.5", "methods_and_checks": ["DFT, in supercells of 120 to 224 sites, with the screened hybrid HSE06, r²SCAN with 1/ε∞ of exact exchange (DD-r²SCAN), the middle-range hybrid HISS and plain r²SCAN. Each has its own band edges and its own curves, along the line between the two charges' minima. A small v is a vacancy. These missed their lab check: half of 16 in HSE06 were 0.12 to 2.3 eV where the measured activation energy is under 0.09, so a high one doesn't show that the real capture is slow."], "members": [{"member": "(+2/+1)", "note": "Its own record has further notes.", "HSE06": 0.03, "DD-r²SCAN": 0.0, "HISS": 0.0}, {"member": "(+1/0)", "note": "Its own record has further notes. HISS's and r²SCAN's rest on an extended curve. In HSE06 the carrier moves to other atoms on the way to the valence band, and the curves follow it.", "r²SCAN": 0.01}, {"member": "(0/-1)", "note": "Its own record has further notes. HSE06's and HISS's rest on an extended curve."}, {"member": "(-2/-3)", "note": "-2 is never the stable charge. Its own record has further notes. HSE06's, DD-r²SCAN's, HISS's and r²SCAN's rest on an extended curve."}]}]}